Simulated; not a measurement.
{"series": "Fluorite oxides with 2 uncompensated anion vacancies, in a cell of 32 formula units, as a (111) film at -2% strain", "what_changes": "the host", "about": "These values are gathered from the members' own records, and the series may have further members that aren't given here. A pair of members is compared in the methods that have both. The methods disagree on it if two put it in opposite orders, each by more than any stated margin, and it's otherwise too close to tell if one is within that margin. Signs are counted likewise. A percentage is null where the mean size is within the margin. Agreement between methods doesn't show that they're right.", "quantities": [{"quantity": "the tetragonal (P4₂/nmc) phase's energy over that of the polar phase in the film's named orientation, in meV per formula unit"}, {"quantity": "the best-oriented polar phase's energy over that of the polar phase in the film's named orientation, in meV per formula unit"}, {"quantity": "the polar phase's gap, in eV", "methods_and_checks": ["DFT, from structures that the learned potential PET-MAD proposed. Each semilocal functional has its own relaxations, and any other method is a single point on those of r²SCAN+rVV10. A film is a bulk cell, strained from its own composition's stress-free polar phase. The gap counts a defect's level. The nearest checks against measurements follow. The HSE06 gap, against a film of Hf0.5Zr0.5O2: 6% too high on 1 value (mark 10%). This met our marks."], "members": [{"member": "Hf0.5Zr0.5O2"}, {"member": "HfO2"}, {"member": "ZrO2"}], "agreement": {"margin": 0.03, "all methods": {"on_each_member's_sign": {"agree": 3, "disagree": 0}, "on_each_pair's_order": {"agree": 2, "disagree": 0}}}}, {"quantity": "the barrier to uniform reversal by the tetragonal structure, in meV per formula unit"}, {"quantity": "the barrier to uniform reversal across the cation planes, in meV per formula unit"}, {"quantity": "the barrier on the lowest free path found, in meV per formula unit"}, {"quantity": "the polarisation that reverses by the tetragonal structure, in μC/cm²", "methods_and_checks": ["DFT, from structures that the learned potential PET-MAD proposed. Each semilocal functional has its own relaxations, and any other method is a single point on those of r²SCAN+rVV10. A film is a bulk cell, strained from its own composition's stress-free polar phase. The nearest checks against measurements follow, for r²SCAN+rVV10. The polarisation by the tetragonal route, against spontaneous ones inferred from Y-doped HfO2 films: 12% off on 3 values (mark 20%). This met our marks. That polarisation, against √3 times the remanent one of (111) HfO2 films with Ce, Y or Zr: 2.1 times as large on 5 values (mark 20%); the changes are 46% off; 2 of 2 go the right way. This missed our marks. A remanent value counts only the part of a film that is polar and switches."], "members": [{"member": "Hf0.5Zr0.5O2", "note": "Its own record lists a doubt. In images of the route by the tetragonal structure, the DFT code warned of no_initial_moments."}, {"member": "HfO2"}, {"member": "ZrO2"}], "agreement": {"margin": 0.3, "all methods": {"on_each_member's_sign": {"agree": 3, "disagree": 0}, "on_each_pair's_order": {"agree": 2, "disagree": 0}}}}, {"quantity": "the polarisation that reverses across the cation planes, in μC/cm²", "methods_and_checks": ["DFT, from structures that the learned potential PET-MAD proposed. Each semilocal functional has its own relaxations, and any other method is a single point on those of r²SCAN+rVV10. A film is a bulk cell, strained from its own composition's stress-free polar phase. The nearest checks against measurements follow, for r²SCAN+rVV10. The polarisation by the tetragonal route, against spontaneous ones inferred from Y-doped HfO2 films: 12% off on 3 values (mark 20%). This met our marks. That polarisation, against √3 times the remanent one of (111) HfO2 films with Ce, Y or Zr: 2.1 times as large on 5 values (mark 20%); the changes are 46% off; 2 of 2 go the right way. This missed our marks. A remanent value counts only the part of a film that is polar and switches."], "members": [{"member": "Hf0.5Zr0.5O2"}, {"member": "HfO2"}, {"member": "ZrO2"}], "agreement": {"margin": 0.3, "all methods": {"on_each_member's_sign": {"agree": 3, "disagree": 0}, "on_each_pair's_order": {"agree": 3, "disagree": 0}}}}]}